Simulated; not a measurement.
{"formula": "Ni3(SeO3)3·H2O", "space_group": "P-1", "property": "magnetic ground state among collinear orders", "method": {"name": "r²SCAN+U (U = 2.4 eV on Ni)", "program": "dft", "known_error": "On oxides and halides with a U in our tests, it told rightly whether a magnet has a net moment or is an antiferromagnet in 158 of 184, missed measured ordered moments by 0.3 μB on average, and gave an order to 10 of 11 that really have none. Its competing phases and elements may have used any of our builds. Put on one zero, their energies agreed within 0.13 meV per atom in nine of ten, but about one magnetic run in fifty ended in another state."}, "notes": ["The moments are spins alone, and a site's is that within a sphere whose radius is about 0.4 of its atom's shortest bond.", "A label such as Ni1 counts that element's sites, in the structure's order.", "In our tests on oxides of divalent Mn or Ni, the gap in r²SCAN with a U was mostly too narrow, by up to 1.8 eV."], "caution": "Some of these results are doubtful; see the notes after them.", "structure": {"cell": {"a": 8, "b": 8.17, "c": 8.43, "alpha": 69.49, "beta": 62.62, "gamma": 67.87}, "sites": [["Ni", "1a", 0, 0, 0], ["Ni", "1h", 0.5, 0.5, 0.5], ["Ni", "2i", 0.1523, 0.5374, 0.3008], ["Ni", "2i", 0.2103, 0.3669, 0.8898], ["H", "2i", 0.4406, 0.3132, 0.0919], ["H", "2i", 0.4633, 0.6217, 0.8189], ["Se", "2i", 0.0676, 0.7368, 0.7363], ["Se", "2i", 0.2981, 0.1702, 0.5605], ["Se", "2i", 0.3246, 0.8297, 0.2027], ["O", "2i", 0.0373, 0.4462, 0.1701], ["O", "2i", 0.0503, 0.1914, 0.0623], ["O", "2i", 0.096, 0.3276, 0.5252], ["O", "2i", 0.1983, 0.7873, 0.1106], ["O", "2i", 0.2091, 0.0161, 0.7437], ["O", "2i", 0.2925, 0.6049, 0.7399], ["O", "2i", 0.306, 0.6372, 0.3768], ["O", "2i", 0.364, 0.2906, 0.6456], ["O", "2i", 0.4138, 0.3757, 0.1863], ["O", "2i", 0.4445, 0.2244, 0.9523]], "relaxed_in": "r²SCAN+U (U = 2.4 eV on Ni)", "starting_structure": "a measured one from the Crystallography Open Database"}, "values": {"magnetic_order": "antiferromagnetic", "kind_of_order_is_decided_in_this_method": false, "net_moment_μB_per_formula_unit": 0.0, "site_moments_μB": {"Ni1": [1.72, -1.72], "Ni2": [1.71, -1.71], "Ni3": [1.7, -1.7], "Ni4": [1.69, -1.69], "O1": [0.03, -0.03], "O6": [0.05, -0.05], "O8": [0.06, -0.06]}, "list_of_orders": [{"order": "the ground state's order (spins opposed in none of the Ni2–Ni4 pairs at 3.12 Å, all of the Ni3–Ni3 pairs at 3.12 Å, all of the Ni4–Ni4 pairs at 3.33 Å and all of the Ni1–Ni4 pairs at 3.62 Å)", "energy_meV_per_magnetic_atom": -9.6}, {"order": "spins opposed in none of the Ni2–Ni4 pairs at 3.12 Å, all of the Ni3–Ni3 pairs at 3.12 Å, none of the Ni4–Ni4 pairs at 3.33 Å and all of the Ni1–Ni4 pairs at 3.62 Å", "energy_meV_per_magnetic_atom": -8.6}, {"order": "spins opposed in none of the Ni2–Ni4 pairs at 3.12 Å, none of the Ni3–Ni3 pairs at 3.12 Å, all of the Ni4–Ni4 pairs at 3.33 Å and all of the Ni1–Ni4 pairs at 3.62 Å", "energy_meV_per_magnetic_atom": -8.5}, {"order": "spins opposed in all of the Ni2–Ni4 pairs at 3.12 Å, none of the Ni3–Ni3 pairs at 3.12 Å, all of the Ni4–Ni4 pairs at 3.33 Å and all of the Ni1–Ni4 pairs at 3.62 Å", "energy_meV_per_magnetic_atom": -7.5}, {"order": "parallel spins", "energy_meV_per_magnetic_atom": 0}]}, "measured": ["The measured magnetic order is antiferromagnetic, at 2 K, by neutron diffraction, on a powder (Taddei et al., arXiv:1910.08175, 2019).", "A real order can be non-collinear, or repeat over a longer distance than any of the few arrangements that are calculated."], "ground_state": {"method": "r²SCAN+U", "program": "dft", "energy_above_hull_meV_per_atom": 0}, "notes_on_the_results": {"notes": ["By their coarse meshes of k-points, the list's energies can be several meV off.", "The magnetic order is undecided, since the lowest states are too close to rank with confidence. One of them has a net moment of 2.0 μB per formula unit, and the values are for another. Spins are opposed in all of the Ni3–Ni3 pairs at 3.12 Å and in all of the Ni4–Ni4 pairs at 3.33 Å.", "This is the lowest state found from 45 collinear starts. The list's distances and energies, per Ni, are from rougher runs with fewer k-points, on the structure relaxed from parallel spins. With the full k-points, and relaxed only where that promised a gain, this state lies 9.6 meV per Ni below parallel spins. Relaxing this order promised next to no gain, so its structure is the one to which the parallel start relaxed. In rougher runs, whose k-points may differ, another magnetic order lies only 1.2 meV per Ni above the one that is given, and has a gap in r²SCAN+U that is about 0.3 eV narrower. The list leaves out further states, from −8.4 up."]}}